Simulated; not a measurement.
{"formula": "CdCr2Se4", "space_group": "Fd-3m", "property": "the elastic constants, and the bulk, shear and Young's moduli", "method": {"name": "small strains, starting from the crystal as relaxed in LDA", "program": "our DFT code", "run_in": "LDA", "as_run": ["Our DFT code strained the relaxed crystal, in LDA."], "in_general": "The cell is strained slightly along each independent direction, its atoms are relaxed, and the elastic constants are read from the stresses, in the ground state's own method and magnetic order. The moduli are Hill's means for a dense polycrystal at 0 K. They say how a perfect crystal gives at first, and nothing of when it yields or breaks. Our DFT code, VASP or ABINIT gives the forces and stresses, and our own scripts fit the constants to them. Outside our DFT code they also relax the atoms, and they correct VASP's stress for its cutoff.", "caveats": ["The ground state's runs didn't search the filling of the open d or f shell, so a state of lower energy, perhaps with a gap, may have been missed."]}, "notes": ["Our DFT code strained the relaxed crystal, in LDA."], "structure": {"origin_choice": 2, "cell": {"a": 10.553}, "sites": [["Cd", "8a", 0.125, 0.125, 0.125], ["Cr", "16d", 0.5, 0.5, 0.5], ["Se", "32e", 0.2653, 0.2653, 0.2653]], "relaxed_in": "LDA", "starting_structure": "a measured one from the Crystallography Open Database"}, "values": {"bulk_modulus_in_GPa": 83, "shear_modulus_in_GPa": 27, "Young's_modulus_in_GPa": 73}, "notes_on_the_results": {"notes": ["Elastic constants in GPa (atoms relaxed under strains of about 2%): C₁₁ = 108, C₁₂ = 70.8, C₄₄ = 34.7.", "A polycrystal, by Hill's mean: bulk modulus 83.0 GPa, shear modulus 26.9 GPa, Young's modulus 72.7 GPa, Poisson's ratio 0.35."]}, "run_times": {"this_calculation": ["Our DFT code, LDA relaxation in a fixed cell for the elastic constants, 3 runs (14 atoms, 9×9×9 k-mesh, spin-polarised): from 10 s (1 step) to 2.8 min (4 steps) on 16 vCPUs, summing to 4.5 min."]}}